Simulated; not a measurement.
{"formula": "PrMg12", "space_group": "I4/mmm", "property": "orbital make-up of the electronic states", "method": {"name": "r²SCAN, with Löwdin's projections of the states", "program": "our DFT code", "known_error": "In our tests on 61 crystals, our DFT code and VASP agreed within 0.05 eV on a centre and 1 point on a share nine times in ten, but another choice of orbitals often changes a share by 10 to 60% of itself, and typically moves a centre by 0.1 eV, or by 0.3 for an early metal's d and 0.7 for a metal's p."}, "notes": ["Our DFT code projects the states on free atoms' orbitals, made orthogonal by Löwdin's method, and our own script averages over energy, so counts and shares are approximate.", "A shell's centre is the mean energy of the middle 80% of its filled states, over all its element's atoms, and its marks are the means around their 10% and 90% points. Its count includes its share of the bonds, so a formally empty shell has one too.", "Energies are from the Fermi level, and states are counted down to −17 eV. A shell may have gaps between its marks, so its centre is a mean and needn't be a level. Weight in a distant band can pull a mark far out, and the centre too.", "Densities of states are of both spins, and are converged to about 5%, except beside narrow peaks and in dips. Those at the Fermi level are averaged over about 0.1 eV, so beside a steep edge they take in its tail.", "The d shell of Pr is wide enough to take in part of the neighbours' states, so its weight in the filled states and at the Fermi level can be too high.", "The remaining notes are on the crystal's structure and ground state.", "Pr is calculated as trivalent, with its 4f electrons held in the core, so their moment and levels are left out. Its PAW file is pslibrary's, regenerated with an added f projector that was set by agreement with VASP."], "caution": "Some of these results are doubtful; see the notes after them.", "structure": {"cell": {"a": 10.28, "c": 5.896}, "sites": [["Pr", "2a", 0, 0, 0], ["Mg", "8f", 0.25, 0.25, 0.25], ["Mg", "8i", 0.352, 0, 0], ["Mg", "8j", 0.2867, 0.5, 0]], "relaxed_in": "r²SCAN", "starting_structure": "a measured one from the Crystallography Open Database"}, "values": {"filled_shells": {"Pr 5d": {"electrons_per_atom": 3.1, "centre_eV": -1.16, "lower_mark_eV": -3.2, "upper_mark_eV": -0.2}}, "states_at_the_fermi_level_per_eV_per_atom": 0.36, "mean_states_per_eV_per_atom_in_ranges_from_the_fermi_level": {"−1.5 to 0 eV": 0.48, "−0.3 to 0 eV": 0.39, "0 to 0.3 eV": 0.36, "0 to 1.5 eV": 0.45}, "shares_at_the_fermi_level_percent": {"Pr 5d": 25, "the rest": 75}, "states_at_the_fermi_level_per_eV_per_atom_of_its_element": {"Pr 5d": 1.16}}, "ground_state": {"method": "r²SCAN", "program": "our DFT code", "energy_above_hull_meV_per_atom": 0, "magnetic_order_without_4f_moments": "none"}, "notes_on_the_results": {"notes": ["Within 1.5 eV of the Fermi level the density of states, per eV and atom and averaged over about 0.1 eV, is highest (0.71) at +1.40 eV. Within 1.5 eV of the Fermi level it is lowest (0.29) at +0.65 eV.", "The rest of the states lies in shells that aren't named, such as most elements' outer s, or in no orbital, as between the atoms. At the Fermi level it is so large that the named shells are a poor description. Most metals' empty p shells aren't projected on, so their neighbours' counts and shares take in part of that weight."]}, "run_times": {"this_property": ["Our DFT code, r²SCAN single point with density of states (13 atoms, 7×7×7 k-mesh, 13×13×13 k-mesh for the density of states): 26 s on 16 vCPUs (AMD EPYC)."]}}